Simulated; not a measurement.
{"formula": "Ba13Ca2", "space_group": "P-1", "property": "magnetic ground state among collinear orders", "method": {"name": "r²SCAN", "program": "dft", "known_error": "On metals with no moment on V to Ni or in an f shell in our tests, it told rightly whether a magnet has a net moment or is an antiferromagnet in 4 of 7, gave moments to 7 of 18 that have no magnetic order, and made weak magnets' moments several times too large. Its competing phases and elements may have used any of our builds. Put on one zero, their energies agreed within 0.13 meV per atom in nine of ten, but about one magnetic run in fifty ended in another state."}, "notes": ["The moments are spins alone, and a site's is that within a sphere whose radius is about 0.4 of its atom's shortest bond.", "A label such as Ba2 counts that element's sites, in the structure's order.", "The polarisation is averaged over about 0.1 eV."], "caution": "Some of these results are doubtful; see the notes after them.", "structure": {"cell": {"a": 8.235, "b": 11.15, "c": 11.314, "alpha": 67.25, "beta": 81.92, "gamma": 83.08}, "sites": [["Ba", "1a", 0, 0, 0], ["Ba", "2i", 0.1374, 0.7818, 0.4723], ["Ba", "2i", 0.1992, 0.1998, 0.2017], ["Ba", "2i", 0.2614, 0.5978, 0.9294], ["Ba", "2i", 0.3313, 1.0071, 0.6619], ["Ba", "2i", 0.3724, 0.411, 0.4041], ["Ba", "2i", 0.4743, 0.7959, 0.1328], ["Ca", "2i", 0.0654, 0.3916, 0.7479]], "relaxed_in": "r²SCAN", "starting_structure": "a calculated one from the Alexandria database"}, "values": {"magnetic_order": "ferromagnetic", "kind_of_order_is_decided_in_this_method": false, "net_moment_μB_per_formula_unit": 0.52, "magnetisation_T": 0.006, "site_moments_μB": {"Ba2": -0.04, "Ba3": 0.06, "Ba4": 0.13, "Ca": -0.03}, "spin_polarisation_at_fermi_level_percent": 7, "list_of_orders": [{"order": "parallel spins", "energy_meV_per_magnetic_atom": 0}, {"order": "no moments", "energy_meV_per_magnetic_atom": 215}]}, "ground_state": {"method": "r²SCAN", "program": "dft", "energy_above_hull_meV_per_atom": 0}, "notes_on_the_results": {"notes": ["By their coarse meshes of k-points, the list's energies can be several meV off.", "The magnetic order is undecided, since no order with opposed spins was tried. The values are for parallel spins. DFT often gives a metal weak moments that the real one lacks, so this one's may not be real.", "This is the lowest state found from two collinear starts. The list's distances and energies, per magnetic atom, are from rougher runs with fewer k-points, on the structure relaxed from parallel spins. With the two compared states relaxed and with the full k-points, the best other state lies 191 meV per magnetic atom higher. The atoms that count as magnetic here are 15% of the Ba."]}}